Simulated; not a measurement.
{"material": "P-62m Pd₂Ge(10-10) on P6₃/mcm Sc₅Si₃(10-11)", "family": "joints between two conductors", "design": {"substrate": "Sc5Si3", "film": "Pd2Ge", "fit": 1}, "method": "One abrupt interface between two stoichiometric slabs in vacuum, at 0 K, with the film strained to the substrate. Indices are on the axes of each space group's standard setting. Each crystal was relaxed beforehand in r²SCAN+rVV10 in VASP. The learned potential PET-MAD ranked its faces and endings, and with D3 chose the arrangement, and but for magnetic metals and some other magnets set the film's thinning and inner displacements and each slab's far face, which DFT holds as they are. r²SCAN+rVV10 in our DFT code (PAW, 480 eV, dipole correction) relaxed up to 6 Å on each side of the interface, and the same atoms of each slab alone, for up to three pairs of endings. The values are those of the pair with the highest work of separation less the cost of its two cuts, which is the potential's less what the bare slabs gain in DFT.", "check_against_measurements": {"summary": "The works were compared with published values for 30 pairs. The 6 pairs of solid elements, whose values rest on estimated surface energies, were 0.27 J/m² off (root mean square), but the 24 of a metal on a carbide, nitride or boride, mostly measured as liquid drops and then raised by 28% (the median by which the solid metals' calculated surface energies exceed their liquids' measured surface tensions), were 1.3 J/m² too high on average, and their differences hardly beat predicting none (1.15 against 1.26 J/m²). The work functions of 41 faces, nearly all of elements, were 0.31 eV off, and 0.11 eV too low on average. Works between other compounds, and the distance, are unchecked. About a fifth of the library was added after this comparison: most of its magnets, ordered alloys and semimetals, every crystal of over 24 atoms, and those with Pr, Nd or a noble gas.", "properties": {"work of separation": {"bar": "missed, with an error in a change of 1.18 J/m², against a bar of 0.45 and 1.44 for predicting no change", "least_change_taken_as_resolved": "1.45 J/m²"}, "contact potential": {"bar": "missed, with an error in a change of 0.41 eV, against a bar of 0.30 and 0.82 for predicting no change", "least_change_taken_as_resolved": "0.45 eV"}}}, "warnings": ["Nothing tests how far the two crystals would react in time, or whether this interface could be grown. Other faces, endings or oxygen contents can give very different values."], "caution": "Some of these results are doubtful; see the notes after them.", "substrate": {"formula": "Sc5Si3", "space_group": "P6_3/mcm", "lattice_lengths_A": [7.882, 7.882, 5.826], "face": "(10-11)", "cells_in_the_ending": 1, "outer_planes_before_relaxing": "Sc, ScSi at 0.7 Å, ScSi at 1.1 Å, ScSi at 1.6 Å (the cut goes through a plane of Sc₂, and leaves it partly filled, with Sc)", "on_the_relaxed_bare_face": "each element's outermost atom lies at a depth of 0.0 Å for Sc and 0.4 Å for Si", "bare_work_function_eV": 3.35}, "film": {"formula": "Pd2Ge", "space_group": "P-62m", "lattice_lengths_A": [6.668, 6.668, 3.485], "face": "(10-10)", "cells_in_the_ending": 1, "outer_planes_before_relaxing": "Pd, Ge at 0.4 Å, Pd at 0.7 Å, Pd at 2.0 Å", "on_the_relaxed_bare_face": "each element's outermost atom lies at a depth of 0.0 Å for Pd and 1.1 Å for Ge", "note": "The lattice lengths are the unstrained crystal's, and the bare levels the strained film's.", "bare_work_function_eV": 4.58}, "fit": "6 cells of Pd₂Ge(10-10) on 2 of Sc₅Si₃(10-11), with [1-216] along [11-2-3], in 141.5 Å² and 204 atoms; the film is strained by +3.6% and −2.1% in the plane and −0.8% along its normal", "values": {"work_of_separation_J_per_m2": 3.56, "shortest_distance_across_A": 2.4, "contact_potential_eV": 1.23}, "standard_errors": {}, "definitions": {"work_of_separation_J_per_m2": "The energy to part the interface into two relaxed slabs, with the film still strained.", "shortest_distance_across_A": "The shortest distance between an atom of the substrate and one of the film.", "contact_potential_eV": "The film's work function less the substrate's, on the bare faces that join."}, "search": ["the learned potential PET-MAD, with D3's dispersion, relaxed 126 placings of 9 pairs of endings, and has a work of separation of 3.66 J/m² for this one", "Sc₅Si₃ ends, before relaxing and in one cell of its face, in Sc, ScSi at 0.7 Å, ScSi at 1.1 Å, ScSi at 1.6 Å (the cut goes through a plane of Sc₂, and leaves it partly filled, with Sc)", "Pd₂Ge ends, before relaxing and in one cell of its face, in Pd, Ge at 0.4 Å, Pd at 0.7 Å, Pd at 2.0 Å"], "other_endings": ["in the same DFT with Sc₅Si₃ ending in ScSi, Sc₂ at 0.7 Å, ScSi at 1.4 Å, ScSi at 1.8 Å, which ranks 0.21 J/m² behind: contact potential +1.24 eV and work of separation 3.36 J/m², with a bare work function of 3.34 eV for Sc₅Si₃ and Pd–Si nearest across (its joined cell's furthest atom, of Ge, moved 2.04 Å; less sure, for a rearranged joined cell, a rearranged bare slab and the start of a reaction or of mixing)", "in the same DFT with Sc₅Si₃ ending in ScSi, Sc₂ at 0.7 Å, ScSi at 1.4 Å, ScSi at 1.8 Å and Pd₂Ge ending in Pd, Ge at 0.3 Å, Pd at 0.7 Å, Pd₂Ge at 2.3 Å, which ranks 0.42 J/m² behind: contact potential +1.38 eV and work of separation 3.11 J/m², with a bare work function of 3.34 eV for Sc₅Si₃, a bare work function of 4.72 eV for Pd₂Ge and Pd–Si nearest across (its joined cell's furthest atom, of Pd, moved 3.62 Å; less sure, for a rearranged joined cell and the start of a reaction or of mixing)"], "bonding": "shortest distance across 2.40 Å (Pd–Si, the film's atom first); contacts within 1.17 times their covalent radii and 0.7 Å of both atoms' shortest: Pd–Si 11.3 per nm² at 2.40–2.77 Å, Ge–Si 2.1 per nm² at 2.49–2.65 Å, Pd–Sc 22.6 per nm² at 2.56–3.34 Å, Ge–Sc 11.3 per nm² at 2.67–3.18 Å", "structure": {"cell_A": [[-3.941, 8.974, 0.0], [-11.823, -8.974, 0.0], [0.0, 0.0, 38.4]], "symbols": "Sc Si Sc Sc Si Sc Si Sc Sc Si Sc Sc Si Sc Si Sc Sc Si Sc Sc Si Sc Si Sc Sc Si Sc Sc Si Sc Si Sc Sc Si Sc Sc Si Sc Si Sc Sc Si Sc Sc Si Sc Si Sc Sc Si Sc Sc Si Sc Si Sc Sc Si Sc Sc Si Sc Si Sc Sc Si Sc Sc Si Sc Si Sc Sc Si Sc Sc Si Sc Si Sc Sc Si Sc Sc Si Sc Si Sc Sc Si Sc Sc Si Sc Si Sc Pd Pd Ge Pd Ge Pd Pd Ge Pd Pd Pd Ge Pd Ge Pd Pd Ge Pd Pd Pd Ge Pd Ge Pd Pd Ge Pd Pd Pd Ge Pd Ge Pd Pd Ge Pd Pd Pd Ge Pd Ge Pd Pd Ge Pd Pd Pd Ge Pd Ge Pd Pd Ge Pd Pd Pd Ge Pd Ge Pd Pd Ge Pd Pd Pd Ge Pd Ge Pd Pd Ge Pd Pd Pd Ge Pd Ge Pd Pd Ge Pd Pd Pd Ge Pd Ge Pd Pd Ge Pd Pd Pd Ge Pd Ge Pd Pd Ge Pd Pd Pd Ge Pd Ge Pd Pd Ge Pd", "substrate_atoms": 96, "positions_from_the_learned_potential_A": [[-4.88, 4.5, 7.47], [-2.5, 5.49, 7.84], [-4.08, 7.79, 7.95], [-5.92, 1.34, 8.5], [-0.73, 1.44, 8.36], [-11.95, -4.82, 8.53], [-10.25, -2.61, 8.82], [-2.95, 2.66, 9.39], [-12.8, -1.8, 9.48], [-5.48, 3.47, 10.02], [-3.91, 5.87, 10.2], [-9.92, -0.46, 10.47], [-14.93, -0.44, 10.48], [-11.83, -6.71, 10.91], [-13.36, -4.39, 10.97], [-4.91, 0.77, 11.61], [-10.85, -3.61, 11.61], [-2.39, 1.58, 12.24], [-3.94, 3.93, 12.36], [-13.73, -2.36, 12.71], [-4.77, 6.62, 12.71], [-11.82, -8.65, 13.08], [-6.33, 2.68, 13.18], [-10.87, -1.1, 13.78], [-12.78, -5.5, 13.86], [-13.38, -0.31, 14.46], [-3.94, 2.05, 14.56], [-9.92, -4.24, 14.91], [-3.09, 4.73, 14.93], [-3.95, 7.4, 15.3], [-1.53, 0.81, 15.38], [-12.77, -2.98, 15.98], [-6.91, 1.62, 15.93], [-10.25, -2.28, 16.75], [-3.91, 0.15, 16.69], [-1.95, 2.85, 17.13], [-4.8, 2.87, 17.08], [-3.84, 5.51, 17.56], [-14.22, -1.06, 17.58], [-10.88, -4.88, 18.24], [-8.86, -0.23, 18.21], [-13.42, -4.24, 19.14], [-11.94, -1.81, 18.94], [-6.06, 1.16, 19.0], [-3.18, 0.92, 19.23], [-4.07, 3.54, 19.8], [-9.43, -2.81, 19.48], [-2.98, 6.69, 20.66], [-8.82, -4.48, 7.47], [-6.44, -3.49, 7.84], [-8.02, -1.19, 7.95], [-13.81, 1.34, 8.5], [-8.62, 1.44, 8.36], [-8.01, 4.16, 8.53], [-6.31, 6.37, 8.82], [-10.83, 2.66, 9.39], [-4.92, -1.8, 9.48], [-9.42, -5.5, 10.02], [-7.85, -3.1, 10.2], [-2.04, -0.46, 10.47], [-7.05, -0.44, 10.48], [-7.88, 2.27, 10.91], [-9.42, 4.59, 10.97], [-12.79, 0.77, 11.61], [-6.91, 5.36, 11.61], [-10.27, 1.58, 12.24], [-7.88, -5.04, 12.36], [-5.85, -2.36, 12.71], [-8.71, -2.36, 12.71], [-7.88, 0.32, 13.08], [-10.27, -6.3, 13.18], [-2.99, -1.1, 13.78], [-8.83, 3.47, 13.86], [-5.5, -0.31, 14.46], [-11.82, 2.05, 14.56], [-5.96, 4.74, 14.92], [-7.04, -4.25, 14.92], [-7.93, -1.59, 15.27], [-9.43, 0.8, 15.37], [-4.89, -2.98, 15.98], [-10.84, -7.39, 16.07], [-6.29, 6.74, 16.71], [-11.81, 0.1, 16.71], [-9.79, 2.86, 17.13], [-8.67, -6.24, 17.33], [-7.81, -3.52, 17.51], [-6.37, -1.06, 17.47], [-6.94, 4.16, 18.2], [-0.94, -0.3, 18.33], [-5.56, -4.1, 18.97], [-4.03, -1.69, 18.87], [-13.81, 0.98, 19.37], [-11.02, 1.1, 19.11], [-8.09, -5.24, 20.26], [-5.47, 6.09, 19.6], [-6.85, -2.01, 20.34], [-3.98, 8.53, 30.56], [-12.61, -6.6, 30.87], [-10.27, -5.8, 30.93], [-2.42, -1.37, 29.42], [-1.42, 0.88, 29.01], [-10.81, -7.01, 28.61], [-4.3, 7.8, 27.42], [-11.97, -5.16, 27.11], [-1.11, 1.59, 26.71], [-10.67, -6.58, 25.12], [-2.1, -0.8, 25.27], [-15.58, 0.08, 25.15], [-1.04, 1.53, 23.28], [-6.8, 6.71, 23.2], [-4.39, 7.6, 23.07], [-10.48, -6.55, 21.59], [-11.83, -8.64, 21.23], [-2.24, -0.88, 20.95], [-9.89, 4.04, 30.56], [-6.7, -2.12, 30.87], [-4.36, -1.32, 30.93], [-8.33, -5.85, 29.42], [-7.33, -3.6, 29.01], [-4.9, -2.53, 28.61], [-10.21, 3.31, 27.42], [-6.06, -0.67, 27.11], [-7.03, -2.9, 26.71], [-4.7, -2.13, 25.08], [-8.04, -5.2, 25.3], [-9.63, 4.53, 25.17], [-7.04, -2.98, 23.45], [-12.69, 2.27, 23.45], [-10.34, 2.96, 23.21], [-7.73, 5.56, 20.76], [-5.82, -4.34, 21.63], [-11.75, 1.27, 21.44], [-3.32, 1.05, 30.56], [-4.07, 3.87, 30.87], [-13.56, -4.31, 30.93], [-5.7, 0.13, 29.42], [-4.71, 2.38, 29.01], [-2.27, 3.46, 28.61], [-3.64, 0.32, 27.42], [-3.43, 5.31, 27.11], [-4.4, 3.09, 26.71], [-2.04, 3.84, 25.12], [-5.47, 0.72, 25.25], [-3.08, 1.55, 25.22], [-4.32, 2.95, 23.48], [-6.12, -0.71, 23.14], [-3.68, 0.05, 23.29], [-12.66, -6.69, 19.6], [-2.97, 1.69, 21.63], [-4.93, -0.19, 20.97], [-9.24, -3.44, 30.56], [-9.98, -0.62, 30.87], [-7.65, 0.18, 30.93], [-11.61, -4.36, 29.42], [-10.62, -2.11, 29.01], [-8.19, -1.03, 28.61], [-9.55, -4.16, 27.42], [-9.34, 0.83, 27.11], [-10.31, -1.4, 26.71], [-8.02, -0.6, 25.02], [-11.38, -3.72, 25.27], [-9.02, -2.88, 25.19], [-10.47, -1.34, 23.48], [-11.99, -5.15, 23.22], [-9.67, -4.45, 23.26], [-7.6, 0.49, 20.92], [-9.01, -2.65, 21.9], [-11.32, -3.86, 20.88], [-6.61, 2.54, 30.56], [-7.35, 5.36, 30.87], [-5.02, 6.16, 30.93], [-8.98, 1.63, 29.42], [-7.99, 3.87, 29.01], [-5.56, 4.95, 28.61], [-6.92, 1.82, 27.42], [-6.72, 6.81, 27.11], [-7.68, 4.58, 26.71], [-5.4, 5.36, 25.05], [-8.68, 2.18, 25.22], [-6.35, 3.07, 25.16], [-7.77, 4.44, 23.4], [-9.24, 0.78, 23.02], [-6.87, 1.73, 23.12], [-5.28, 5.12, 21.86], [-6.71, 3.09, 21.04], [-9.05, 2.54, 19.8], [-12.52, -1.94, 30.56], [-13.27, 0.88, 30.87], [-10.93, 1.68, 30.93], [-3.07, 6.11, 29.42], [-13.9, -0.61, 29.01], [-11.47, 0.46, 28.61], [-12.84, -2.67, 27.42], [-12.63, 2.32, 27.11], [-13.6, 0.1, 26.71], [-11.29, 0.92, 25.19], [-14.66, -2.24, 25.26], [-12.32, -1.39, 25.2], [-13.68, 0.03, 23.41], [-3.4, 5.25, 23.39], [-12.94, -2.81, 23.15], [-9.98, -0.68, 20.75], [-12.4, -1.13, 21.5], [-2.09, 4.02, 21.61]], "relaxed_positions_A": [[-4.88, 4.5, 7.47], [-2.5, 5.49, 7.84], [-4.08, 7.79, 7.95], [-5.92, 1.34, 8.5], [-0.73, 1.44, 8.36], [-11.95, -4.82, 8.53], [-10.25, -2.61, 8.82], [-2.95, 2.66, 9.39], [-12.8, -1.8, 9.48], [-5.48, 3.47, 10.02], [-3.91, 5.87, 10.2], [-9.92, -0.46, 10.47], [-14.93, -0.44, 10.48], [-11.83, -6.71, 10.91], [-13.36, -4.39, 10.97], [-4.91, 0.77, 11.61], [-10.85, -3.61, 11.61], [-2.39, 1.58, 12.24], [-3.94, 3.93, 12.36], [-13.73, -2.36, 12.71], [-4.77, 6.62, 12.71], [-11.82, -8.65, 13.08], [-6.33, 2.68, 13.18], [-10.87, -1.1, 13.78], [-12.78, -5.5, 13.86], [-13.38, -0.31, 14.46], [-3.94, 2.05, 14.56], [-9.91, -4.25, 14.95], [-3.1, 4.75, 14.93], [-3.99, 7.41, 15.31], [-1.54, 0.83, 15.37], [-12.77, -2.97, 15.97], [-6.92, 1.62, 15.91], [-10.26, -2.29, 16.8], [-3.88, 0.14, 16.7], [-1.95, 2.86, 17.13], [-4.81, 2.87, 17.11], [-3.81, 5.49, 17.59], [-14.24, -1.07, 17.57], [-10.88, -4.92, 18.29], [-8.88, -0.27, 18.2], [-13.43, -4.28, 19.21], [-11.99, -1.84, 18.95], [-6.17, 1.17, 18.95], [-3.21, 0.87, 19.3], [-4.09, 3.48, 19.84], [-9.4, -2.79, 19.49], [-3.05, 6.7, 20.6], [-8.82, -4.48, 7.47], [-6.44, -3.49, 7.84], [-8.02, -1.19, 7.95], [-13.81, 1.34, 8.5], [-8.62, 1.44, 8.36], [-8.01, 4.16, 8.53], [-6.31, 6.37, 8.82], [-10.83, 2.66, 9.39], [-4.92, -1.8, 9.48], [-9.42, -5.5, 10.02], [-7.85, -3.1, 10.2], [-2.04, -0.46, 10.47], [-7.05, -0.44, 10.48], [-7.88, 2.27, 10.91], [-9.42, 4.59, 10.97], [-12.79, 0.77, 11.61], [-6.91, 5.36, 11.61], [-10.27, 1.58, 12.24], [-7.88, -5.04, 12.36], [-5.85, -2.36, 12.71], [-8.71, -2.36, 12.71], [-7.88, 0.32, 13.08], [-10.27, -6.3, 13.18], [-2.99, -1.1, 13.78], [-8.83, 3.47, 13.86], [-5.5, -0.31, 14.46], [-11.82, 2.05, 14.56], [-5.95, 4.75, 14.93], [-7.05, -4.23, 14.91], [-7.95, -1.58, 15.29], [-9.44, 0.82, 15.36], [-4.89, -2.96, 15.95], [-10.85, -7.4, 16.08], [-6.31, 6.71, 16.78], [-11.79, 0.09, 16.73], [-9.8, 2.84, 17.15], [-8.68, -6.24, 17.36], [-7.8, -3.53, 17.52], [-6.36, -1.06, 17.48], [-6.97, 4.16, 18.17], [-0.95, -0.33, 18.33], [-5.61, -4.1, 19.04], [-4.08, -1.68, 18.93], [-13.82, 0.93, 19.39], [-11.02, 1.07, 19.13], [-8.14, -5.16, 20.33], [-5.5, 6.06, 19.6], [-6.8, -1.94, 20.36], [-3.89, 8.55, 30.59], [-12.51, -6.58, 30.9], [-10.18, -5.78, 30.97], [-2.32, -1.34, 29.45], [-1.33, 0.9, 29.04], [-10.72, -6.99, 28.65], [-4.2, 7.82, 27.45], [-11.88, -5.14, 27.14], [-1.02, 1.61, 26.74], [-10.57, -6.56, 25.18], [-2.01, -0.79, 25.31], [-15.49, 0.09, 25.21], [-0.94, 1.51, 23.42], [-6.75, 6.67, 23.25], [-4.35, 7.59, 23.08], [-10.52, -6.54, 21.6], [-11.84, -8.65, 21.26], [-2.27, -0.94, 20.97], [-9.8, 4.06, 30.59], [-6.6, -2.09, 30.9], [-4.27, -1.29, 30.97], [-8.23, -5.83, 29.45], [-7.24, -3.58, 29.04], [-4.81, -2.51, 28.65], [-10.11, 3.34, 27.45], [-5.96, -0.65, 27.14], [-6.93, -2.87, 26.74], [-4.61, -2.12, 25.12], [-7.97, -5.18, 25.3], [-9.55, 4.53, 25.2], [-6.94, -2.97, 23.5], [-12.66, 2.33, 23.42], [-10.27, 2.91, 23.19], [-7.72, 5.39, 20.68], [-5.82, -4.33, 21.67], [-11.79, 1.28, 21.4], [-3.23, 1.07, 30.59], [-3.98, 3.89, 30.9], [-13.46, -4.29, 30.97], [-5.61, 0.15, 29.45], [-4.61, 2.4, 29.04], [-2.18, 3.48, 28.65], [-3.55, 0.34, 27.45], [-3.34, 5.33, 27.14], [-4.3, 3.11, 26.74], [-1.99, 3.89, 25.15], [-5.35, 0.72, 25.26], [-2.99, 1.57, 25.23], [-4.24, 2.93, 23.42], [-5.95, -0.73, 23.18], [-3.54, 0.03, 23.31], [-12.75, -6.75, 19.62], [-2.78, 1.65, 21.66], [-5.0, 0.35, 21.08], [-9.14, -3.42, 30.59], [-9.89, -0.6, 30.9], [-7.55, 0.2, 30.97], [-11.52, -4.34, 29.45], [-10.52, -2.09, 29.04], [-8.09, -1.01, 28.65], [-9.46, -4.14, 27.45], [-9.25, 0.85, 27.14], [-10.22, -1.38, 26.74], [-7.89, -0.59, 25.1], [-11.3, -3.7, 25.3], [-8.93, -2.88, 25.23], [-10.31, -1.41, 23.6], [-11.93, -5.12, 23.3], [-9.62, -4.39, 23.23], [-7.79, 0.44, 20.92], [-8.87, -2.59, 21.92], [-11.26, -3.75, 20.86], [-6.51, 2.56, 30.59], [-7.26, 5.38, 30.9], [-4.92, 6.18, 30.97], [-8.89, 1.65, 29.45], [-7.9, 3.89, 29.04], [-5.46, 4.97, 28.65], [-6.83, 1.84, 27.45], [-6.62, 6.83, 27.14], [-7.59, 4.6, 26.74], [-5.32, 5.35, 25.04], [-8.59, 2.2, 25.24], [-6.27, 3.06, 25.15], [-7.74, 4.41, 23.4], [-9.2, 0.73, 23.16], [-6.81, 1.64, 23.1], [-5.3, 5.07, 21.86], [-6.66, 2.98, 21.03], [-9.08, 2.56, 19.79], [-12.42, -1.92, 30.59], [-13.17, 0.9, 30.9], [-10.84, 1.7, 30.97], [-2.98, 6.13, 29.45], [-13.81, -0.59, 29.04], [-11.37, 0.49, 28.65], [-12.74, -2.65, 27.45], [-12.53, 2.34, 27.14], [-13.5, 0.12, 26.74], [-11.22, 0.93, 25.15], [-14.6, -2.23, 25.26], [-12.25, -1.38, 25.22], [-13.62, 0.07, 23.47], [-3.34, 5.26, 23.33], [-12.86, -2.78, 23.14], [-10.15, -0.79, 20.78], [-12.6, -1.04, 21.46], [-1.98, 3.99, 21.63]], "largest_force_eV_per_A": 0.057}, "notes_on_the_results": {"warnings": ["The joined cell has rearranged, moving an atom of Pd in Pd₂Ge by 2.8 Å, and another search could end elsewhere.", "The crystals have begun to react or mix, and the values include that. These atoms have lost at least half of their shortest bonds to their own crystal, and are bonded to the other: 1 Pd of Pd₂Ge (from Pd to Si).", "Alone, the slab of Pd₂Ge has rearranged, moving an atom of Pd by 2.7 Å, much as in the joined cell. Its bare levels are that slab's, and the work is measured against it."]}, "run_times": ["structure search with the learned potential PET-MAD and D3 (204 atoms): 864 s on 16 vCPUs (Intel Xeon).", "r²SCAN+rVV10 relaxation of a slab in our DFT code, 7 runs (96 to 204 atoms): 189 to 2,404 s each on 16 vCPUs (Intel Xeon).", "r²SCAN+rVV10 single point of a slab in our DFT code, 3 runs (204 atoms): 297 to 458 s each on 60 vCPUs (Intel Xeon).", "r²SCAN+rVV10 single point of a slab in our DFT code, 4 runs (96 to 108 atoms): 133 to 284 s each on 16 vCPUs (Intel Xeon)."]}